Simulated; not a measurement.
{"formula": "YCd", "space_group": "Pm-3m", "property": "surface energy and work function", "of": {"face": "(1 1 0)", "termination": "YCd, with YCd at 2.64 Å beneath it as cut"}, "method": {"name": "r²SCAN on a slab", "program": "dft", "known_error": "In our r²SCAN tests, work functions were 0.2 eV too low on average and up to 0.7 (37 faces of 16 crystals), and five elements' mean surface energies within 21% of measurement; compounds' are untested."}, "notes": ["The surface stress is rough: in our test on one face of a metal, it went from 0.8 to 1.9 N/m with the mesh and the thickness.", "The cut breaks 20.2 Y–Cd (3.24 Å), 10.1 Cd–Cd (3.74 Å) and 10.1 Y–Y (3.74 Å) bonds per nm², for the two new faces together.", "The slab is bare and stoichiometric. A learned potential (PET-OMat) chose its cut and starting positions, from which r²SCAN relaxed it. A reconstruction may have been missed, and no other thickness was tried."], "values": {"surface_energy_J_per_m2": 1.08, "work_function_eV": 3.68, "tensile_surface_stress_averaged_over_directions_N_per_m": 1.0, "outer_atoms_move_out_from_slab_middle_A": {"Cd": -0.06, "Y": -0.01}}, "structure": {"cell": {"a": 3.737}, "sites": [["Y", "1a", 0, 0, 0], ["Cd", "1b", 0.5, 0.5, 0.5]], "relaxed_in": "r²SCAN", "starting_structure": "a measured one from the Crystallography Open Database", "slab": {"atoms": 12, "thickness_A": 15.9, "surface_cell": {"a": 3.74, "b": 5.29, "gamma": 90.0}}}, "ground_state": {"method": "r²SCAN", "program": "dft", "energy_above_hull_meV_per_atom": 0, "magnetic_order": "none"}, "run_times": {"this_property": ["The learned potential PET-OMat, first guess at the structure, which DFT may not use (2 atoms): 8 s on 4 vCPUs (AMD EPYC).", "The learned potential PET-OMat, screening and relaxations of candidate slabs, 3 runs (at most 112 atoms): from 17 s (1 face) to 33 s (7 faces) on 16 vCPUs, summing to 71 s.", "r²SCAN relaxation in a fixed cell, 2 runs (cell with vacuum, 4 steps): 26 s (12 atoms, 70 k-points) and 38 s (8 atoms, 100 k-points) on 4 vCPUs.", "r²SCAN relaxation in a fixed cell, 2 runs (cell with vacuum): 9 s (14 atoms, 49 k-points, 4 steps) and 36 s (28 atoms, 28 k-points, 5 steps) on 16 vCPUs (AMD EPYC).", "r²SCAN single point, 2 runs (cell with vacuum): 14 s (12 atoms, 165 k-points) and 1.9 min (28 atoms, 66 k-points) on 16 vCPUs (AMD EPYC).", "r²SCAN single point, 6 runs: from 9 s (2 atoms, 4,050 k-points) to 50 s (14 atoms, 121 k-points, cell with vacuum) on 4 vCPUs, summing to 3.3 min.", "Together these used 84 vCPU-minutes.", "These runs were for 4 cuts of its faces together."]}}